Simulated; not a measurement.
{"formula": "C2H4N8O2Zn", "space_group": "C2/c", "property": "band gap under pressure", "method": {"name": "r²SCAN+rVV10, from cells of slightly less and more volume with the shape and atoms relaxed, at 0 K", "program": "dft", "known_error": "In our tests of r²SCAN on nine mostly stiff crystals without moments, the gap's dE/d ln V was on average 1.0 eV from the measured one and its dE/dP 7 meV per GPa, though a soft crystal's error per GPa can be many times that."}, "notes": ["Its molecules, chains or layers are only weakly bound to one another, so the modulus, and any slope per GPa, is rough.", "The remaining notes are on the crystal's structure and ground state.", "The gap in r²SCAN+rVV10 is typically 20 to 30% too narrow, by our tests."], "structure": {"cell": {"a": 10.687, "b": 10.424, "c": 7.486, "beta": 127.69}, "sites": [["Zn", "4e", 0, 0.2138, 0.25], ["C", "8f", 0.0835, 0.4943, 0.3418], ["O", "8f", 0.005, 0.2211, 0.5284], ["N", "8f", 0.1638, 0.3842, 0.4025], ["N", "8f", 0.1755, 0.4093, 0.9759], ["N", "8f", 0.1834, 0.038, 0.8757], ["N", "8f", 0.1906, 0.0848, 0.42], ["H", "8f", 0.0458, 0.1504, 0.6367], ["H", "8f", 0.0771, 0.2686, 0.9779]], "relaxed_in": "r²SCAN+rVV10", "starting_structure": "a measured one from the Crystallography Open Database"}, "values": {"gap_slope_with_pressure_meV_per_GPa": -90.4, "gap_slope_with_log_volume_eV": 2.52, "least_direct_gap_slope_with_log_volume_eV": 2.59, "hydrostatic_bulk_modulus_GPa": 27.9}, "ground_state": {"method": "r²SCAN+rVV10", "program": "dft", "energy_above_hull_meV_per_atom": 230, "band_gap_eV": 4.68, "magnetic_order": "none"}, "notes_on_the_results": {"notes": ["With 2% less and more volume (steps of 0.02 in ln V), and the shape and atoms relaxed, the pressure changes by +0.59 and −0.52 GPa, which is a bulk modulus of 27.9 GPa. Each 1% of volume changes a by 0.57%, b by −0.13% and c by 0.97%, and the angles too.", "The r²SCAN+rVV10 gap changes by −51 meV when squeezed and by +49 meV when stretched, so dE/d ln V is 2.52 eV and dE/dP is −90.4 meV per GPa.", "The least direct gap changes by −52 meV when squeezed and by +51 meV when stretched, so its dE/d ln V is 2.59 eV and its dE/dP is −92.9 meV per GPa."]}, "run_times": {"this_property": ["r²SCAN+rVV10 relaxation in a fixed cell, 9 runs (34 atoms, 5×5×5 k-mesh): from 17 s (1 step) to 38 s (9 steps) on 16 vCPUs (AMD EPYC), summing to 4.2 min.", "r²SCAN+rVV10 single point with band energies, 3 runs (34 atoms, 3×3×3 k-mesh, bands at 51 k-points): 9 to 11 s each on 16 vCPUs (AMD EPYC), summing to 30 s.", "Together these used 76 vCPU-minutes."]}}